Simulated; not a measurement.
{"formula": "Y2Pd3AgGa4", "space_group": "P-4m2", "property": "optical response and colour of a metal", "method": {"name": "r²SCAN", "program": "dft", "known_error": "In our tests on 21 metals, its reflectance near 633 nm missed the measured one by 4 percentage points in the median, but by 19 to 28 in copper, TiN and AuAl₂, and in an earlier test by 38 in VN."}, "notes": ["The spectrum is that of independent particles, without local fields or spin–orbit coupling. The free electrons' damping isn't calculated, but taken as 0.1 eV. The transitions between bands are smeared by 0.1 eV, and their lifetimes, which would smooth peaks and dips, are left out.", "A reflectance is a flat surface's at normal incidence, and the colour is that of its mirror reflection in daylight. They and ε are means over polarisations. The film is free-standing and has that mean ε, and the sunlight is AM1.5G. The sphere is far smaller than the wavelength, and a value for a range is a mean over photon energy.", "The lowest plasmon is taken as the first energy at which ε₁ rises through zero with an ε₂ under 2, or under 5 if that zero is sharp. The strongest peak of energy loss can lie far higher. Over 8 eV ε₁ often grazes zero, so the plasmon can be many eV wide, and another zero could have counted. Its energy hasn't been tested against measurement."], "structure": {"cell": {"a": 4.164, "c": 10.75}, "sites": [["Y", "2g", 0, 0.5, 0.2617], ["Pd", "1a", 0, 0, 0], ["Pd", "2g", 0, 0.5, 0.6343], ["Ag", "1b", 0.5, 0.5, 0], ["Ga", "1c", 0.5, 0.5, 0.5], ["Ga", "1d", 0, 0, 0.5], ["Ga", "2g", 0, 0.5, 0.8611]], "relaxed_in": "r²SCAN", "starting_structure": "a calculated one from the Alexandria database"}, "values": {"unscreened_plasma_energy_of_free_electrons_eV": 5.1, "least_unscreened_plasma_energy_over_polarisations_eV": 3.43, "polarisation_of_plasmon_and_onset": "across c", "lowest_plasmon_eV": 13.03, "interband_onset_eV": null, "reflectance_percent": {"450 nm": 47, "550 nm": 58, "633 nm": 67, "650 nm": 69}, "permittivity_at_633_nm": {"ε1": -9.0, "ε2": 9.7}, "interband_ε2": {"0.5 eV": 113, "0.75 eV": 51, "1 eV": 37, "1.25 eV": 23, "1.5 eV": 15, "2 eV": 9.4, "3 eV": 6.0, "5 eV": 6.2}, "plasmonic_quality_−ε1/ε2_at_633_nm": 0.93, "colour_CIELAB": {"L*": 81, "a*": 1, "b*": 11, "C*": 11}, "sunlight_absorbed_by_an_opaque_piece_percent": 31, "daylight_through_a_10_nm_film_percent": 39, "width_of_hyperbolic_range_eV": 0.0, "absorption_of_a_small_sphere_in_water_um2_per_um3": {"400 to 700 nm": 30, "700 to 1350 nm": 4.2}, "mean_interband_ε2_from_800_to_2500_nm": 41}, "ground_state": {"method": "r²SCAN", "program": "dft", "energy_above_hull_meV_per_atom": 50, "magnetic_order": "none"}, "notes_on_the_results": {"notes": ["The free electrons' plasma energy is 5.10 eV (5.8 across c and 3.4 along c). The plasmon is given for light polarised across c, where the crystal conducts best. That polarisation's ε₁ first rises through zero at 3.35 eV, but with an ε₂ of 5.7 that is too damped to count as a plasmon. The lowest zero that is sharp, or has little loss, is the plasmon at 13.03 eV.", "Up to 8 eV, the mean ε₂ of the transitions between bands has a local peak of 8.8 at 3.8 eV. For light polarised across c, the ε₂ of the transitions between bands is already over 1 at 0.3 eV, the lowest energy that is looked at, so no onset is given. A clear window, in which it stays under 1 just above the plasmon, is looked for only where the plasmon lies under 5 eV.", "At 633 nm, by axis, ε is −8.2 + 11i across c and −11 + 7.1i along c. Depending on the polarisation, it reflects 63% across c and 74% along c, a contrast of 11 points.", "Between 0.5 and 5 eV, a small sphere of it in water absorbs with its most prominent peak at 3.04 eV, where its cross-section for each volume is 45 μm² per μm³ and ε is −2.3 + 5.9i for the polarisation that absorbs most. By 5 eV that cross-section has risen further, to 74. The sphere's plasmon needs ε₁ near −3.5 and a small ε₂.", "From 2.83 eV to 3.34 eV, ε₁ is negative for one polarisation and positive for another, and that is the widest of several such stretches. But to count as hyperbolic it has to be larger in size than ε₂ in both, and no such range is 0.05 eV wide. Within that stretch it comes nearest at 3.06 eV, where ε is −2.1 + 5.9i across c and 2.3 + 6.6i along c."]}, "run_times": {"this_property": ["r²SCAN single point with independent-particle optics (10 atoms, 324 k-points, 162-point k-mesh for the optics, 158 bands, k·p interpolation between the k-points): 2.4 min on 4 vCPUs (AMD EPYC)."]}}